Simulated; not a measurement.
{"film": "amorphous In–Ga oxide (In:Ga = 1:2)", "defect": "one added H", "series": "Added H atoms in amorphous In–Ga oxide (In:Ga = 1:2), from site to site", "method": "Plane-wave PAW DFT in our DFT code, at the one k-point (¼, ¼, ¼) and at the film's own fixed lattice. r²SCAN found the structures, with the middle of a smooth cutoff at 330 eV in the searches and then at 540 eV. HSE06, DD-PBE0 and HISS are single points at those structures, at 510 eV. DD-PBE0 has 1/ε∞ = 0.284 of exact exchange, by the film's calculated ε∞, and HISS is a double range-separated hybrid. An even number of electrons was relaxed without spin, and then tested for a lower magnetic state in r²SCAN, but in the hybrids only at saddles with a narrow gap. \"HSE06, relaxed\" is no single point, but has each structure converged again in HSE06. At each charge DFT relaxed starting structures about the site, and for a full shell that stayed there a learned potential proposed more. The lowest form at the site was taken, which needn't be the lowest in the cell. Where hops were searched, it then settled, step by step, into any lower minimum that it reaches with its electrons kept, either over less than 0.2 eV or, if that minimum is no hop away, by a way no higher than its lowest hop. Values are for the settled form unless they say otherwise. H was searched throughout one sphere, of radius 3.5 Å about an O, so its forms lie at different places. At +1 it's a hydroxyl. At −1 it was searched as H⁻ on metal, and separately as a hydroxyl beside two electrons that metals trap within 4.2 Å of the H, and a level takes the lower of those in each method unless it says otherwise. That second search mostly began by drawing two metals together as the O between them made way. It had no learned potential, hops or settling, so how fast its form arises is unknown, and charge 0 wasn't started from it. A hop moves an O or H by over 1.5 Å to another site, or changes what an H is bonded to. It keeps any trapped electrons at every minimum and saddle on its way, and in r²SCAN has a barrier back of at least 0.15 eV. Its barrier is r²SCAN's highest saddle over the start, with no zero-point energy or correction for images. Where it has several, those within 0.1 eV of that one were tested too, and some lower ones, as where its prefactor is large. Its rate adds the waiting time over any of them that lengthens the wait by a quarter or more in some method. An untested one may still be the slowest. A rate is along that one way, and counts no time in any minimum but the start. A hop's end may fall further. A single hop may be undone, so these aren't the activation energies of diffusion. Climbing-image nudged elastic bands (NEBs) ran towards the likeliest neighbouring minima. A saddle was sought at each hump, and any that converged was relaxed down both sides, until saddles, or NEBs with no hump, joined the two ends, or a few rounds had run. The lowest hops found are given, with each sort of end in turn. Rates are from harmonic transition-state theory with quantum modes and no thermal expansion, times Skodje and Truhlar's tunnelling factor for a parabolic barrier. A prefactor is one saddle's rate divided by exp(−barrier/kT), so it includes the zero-point energy, which the barrier leaves out. Every method's rate has r²SCAN's prefactor, in which any other mode within 15 cm⁻¹ of zero counts as 15. The modes are the whole cell's, at the lower cutoff. Structures and charges are r²SCAN's. In, Ga and Zn count as bonded to O within 2.65, 2.35 and 2.5 Å, and to H within 2.45, 2.2 and 2.25. A bond to O is broken or made if it passes that by 0.15 Å on both sides. Coordinates are in Å from the O, the vacant site, the H or the middle of two H.", "film's_making": "The film is modelled by 8 cubic, periodic and stoichiometric cells of 180 atoms, with no surface and no hydrogen of their own. A learned potential cooled each from a melt, at 10 K/ps from 1,900 to 700 K, at no pressure. r²SCAN relaxed the cells to zero pressure, though a cube keeps a shear stress of about 1 GPa, and aged them: it put a vacancy (neutral, and +2) or a proton at each O, or a hydride beside each metal atom, relaxed, undid that and relaxed again, and kept any form that was over 0.04 eV lower with no O–O or metal–metal bond. A wider search can still find lower ones. A sputtered or ALD film isn't made so, and its structure may differ.", "known_errors": "At 34 sites r²SCAN's search was repeated with twice the effort and another seed. Of their 50 lowest barriers, 37 stayed within 0.05 eV. The rest moved by a median of 24%, and three several-fold, mostly as the defect began in another form. At the full cutoff and with opposite finite differences, 12 hops' r²SCAN prefactors moved by 0.08 of a decade (root mean square; 20%), but the harmonic approximation itself wasn't tested. Converged again in cells eight times as large, in r²SCAN at the lower cutoff, 61 barriers moved by 0.10 eV (root mean square; 12% of their mean), and most where the defect rearranges the film widely. Nine more had saddles whose filled level lay over r²SCAN's conduction edge or within 0.3 eV of it, and at least four of those ionised. Even with their electrons kept at the defect, the nine fell by 25% on average (17% in HSE06 at those structures), and two by over 75%. At the same structures, 31 r²SCAN barriers differed in VASP by 0.05 eV (root mean square; 6%). Against the RPA at the same structures, 36 barriers of defects with H were on average 12% lower in r²SCAN, and 7 to 8% in HSE06 and DD-PBE0, while HISS's scattered by 12%. For 24 of bare vacancies, the root mean square difference was 5% in HSE06 and DD-PBE0, 10% in r²SCAN and 14% in HISS. ", "lab_check": "We found no measurement of single hops in a film, or of H⁻'s, so only H⁺'s long-range diffusion was tested. For H⁺ in crystalline In₂O₃, HSE06's diffusivity at 450 °C was 6 times the measured one, within our bar of 30 times, but its activation energy was 44% (0.21 eV) too high, which misses our bar of 25%. In amorphous InGaZnO₄, HSE06's diffusivity (a geometric mean of eight cells) was off from four measured ones by a factor of 12 (from the logarithms' root mean square), within the bar of 30, being about 12 times too low at 100 °C and 19 times too high at 400. Its activation energy was 54% (0.44 eV) over the slope through those four, which misses the bar of 25%, and the other methods' were 46 to 68% over. The search was widened after the first comparison, in which HSE06 had a factor of 14 and 61%. The four are from one study, by way of a later paper's figure, of films rich in H whose ratio we took to be 1:1:1, and don't lie on one line: deuterium's slope up to 200 °C is 0.89 eV, and H's from 300 °C is 1.29. In crystalline ZnO, where we set no bar as measured slopes disagree, HSE06's diffusivity at 300 °C was about 85 times two measured ones, which traps may lower. Models of films' anneals and transistors' drift that were built on like calculations have missed their tests against measurements.", "cell": {"atoms": "In24 Ga48 O108", "side_Å": 13.18, "film's_density_g/cm³": 5.82}, "site": "cell 8, site 72, an O that was chosen at random, apart from its cell's others", "charges": [{"charge": "+1", "start": {"hydrogen_is": "a hydroxyl", "hydrogen": [{"nearest_O_Å": 1.003, "next_O_Å": 1.65, "between_those_O_Å": 2.61, "nearest_O's_metals": "Ga at 1.91 Å (5 O), Ga at 2.07 Å (5 O), In at 2.31 Å (6 O)", "Bader_charge_e": 0.62}]}, "search": "36 relaxations at neighbouring places, 38 NEBs and 50 saddles", "hops": [{"hop": "the proton moves to another O", "saddles_on_the_way": 2, "at_the_highest": "H turns on its O", "H_moves_Å": [3.02], "film's_change": {"furthest_move": "O by 0.57 Å", "move_over_0.5_Å": "1 O", "bonds_broken": "1 Ga–O", "bonds_made": "1 Ga–O"}, "saddle": {"its_unstable_mode_moves_most": "H", "hydrogen": [{"nearest_O_Å": 0.96, "next_O_Å": 2.45, "between_those_O_Å": 3.01, "nearest_O's_metals": "Ga at 1.87 Å (4 O), In at 2.30 Å (6 O)", "Bader_charge_e": 0.52}], "atoms_within_3.5_Å_of_the_moving_H_xyz": "H 0.00 0.00 0.00; O -0.31 -0.68 0.60; Ga 0.81 1.97 0.13; Ga -0.30 -2.19 -0.50; O -1.00 2.22 0.19; O 1.49 1.41 -1.52; O 1.36 1.30 1.75; Ga -2.30 1.20 0.93; In 0.32 -0.32 2.79; O 1.08 -1.96 -1.86; Ga 1.50 -0.17 -2.55; O -0.46 0.11 -2.95; O 2.23 -2.07 0.60; O -1.78 -2.16 -1.51; O -1.72 0.72 2.70; O -3.15 -0.51 0.79; Ga -2.11 -0.68 -2.49", "imaginary_wavenumber_cm⁻¹": 489}, "end": {"hydrogen_is": "a hydroxyl", "hydrogen": [{"nearest_O_Å": 0.985, "next_O_Å": 1.81, "between_those_O_Å": 2.77, "nearest_O's_metals": "Ga at 1.92 Å (5 O), In at 2.27 Å (6 O)", "Bader_charge_e": 0.6}]}, "end_over_the_start_eV": {"r²SCAN": 0.2, "HSE06": 0.21, "DD-PBE0": 0.2, "HISS": 0.18, "HSE06, relaxed": 0.2}, "barrier_eV": {"r²SCAN": 0.85, "HSE06": 0.83, "DD-PBE0": 0.8, "HISS": 0.73, "HSE06, relaxed": 0.83}, "barrier's_range_across_methods": {"eV": 0.12, "percent_of_their_mean": 15}, "zero-point_change_eV": -0.01, "rates": {"100 °C": {"prefactor_THz": 20.0, "log10_of_the_rate_per_second": {"r²SCAN": 1.8, "HSE06": 2.1, "DD-PBE0": 2.4, "HISS": 3.5, "HSE06, relaxed": 2.1}, "range_in_decades": 1.6, "H's_rate_over_D's": 1.4}, "250 °C": {"prefactor_THz": 23.0, "log10_of_the_rate_per_second": {"r²SCAN": 5.2, "HSE06": 5.4, "DD-PBE0": 5.6, "HISS": 6.3, "HSE06, relaxed": 5.4}, "range_in_decades": 1.2, "H's_rate_over_D's": 1.3}, "400 °C": {"prefactor_THz": 25.0, "log10_of_the_rate_per_second": {"r²SCAN": 7.0, "HSE06": 7.2, "DD-PBE0": 7.4, "HISS": 7.9, "HSE06, relaxed": 7.2}, "range_in_decades": 0.9, "H's_rate_over_D's": 1.2}}}, {"hop": "the proton moves to another O", "saddles_on_the_way": 1, "H_moves_Å": [2.53], "film's_change": {"furthest_move": "O by 0.46 Å"}, "saddle": {"its_unstable_mode_moves_most": "H", "hydrogen": [{"nearest_O_Å": 1.213, "next_O_Å": 1.25, "between_those_O_Å": 2.45, "nearest_O's_metals": "Ga at 1.91 Å (5 O), Ga at 1.98 Å (5 O), In at 2.41 Å (6 O)", "Bader_charge_e": 0.6}], "atoms_within_3.5_Å_of_the_moving_H_xyz": "H 0.00 0.00 0.00; O -0.03 -0.70 -0.99; O 0.24 0.53 1.11; In 2.07 -0.68 0.19; Ga -0.80 -2.21 0.03; O -1.82 -1.14 1.24; In -2.07 1.02 1.03; Ga 0.90 2.39 0.50; O 0.96 -2.34 0.81; O 2.29 1.39 -0.25; O -2.40 0.99 -1.15; O -0.92 2.74 0.16; Ga 0.85 -0.96 -2.66; Ga 0.30 0.36 3.22; Ga -2.54 -0.60 -2.05; O 2.60 -1.21 -1.81; O -2.44 -2.19 -1.09", "imaginary_wavenumber_cm⁻¹": 1083}, "end": {"hydrogen_is": "a hydroxyl", "hydrogen": [{"nearest_O_Å": 0.983, "next_O_Å": 1.69, "between_those_O_Å": 2.63, "nearest_O's_metals": "Ga at 1.92 Å (5 O), In at 2.32 Å (6 O)", "Bader_charge_e": 0.6}]}, "end_over_the_start_eV": {"r²SCAN": 0.27, "HSE06": 0.26, "DD-PBE0": 0.25, "HISS": 0.22, "HSE06, relaxed": 0.26}, "barrier_eV": {"r²SCAN": 0.89, "HSE06": 0.95, "DD-PBE0": 0.98, "HISS": 1.07, "HSE06, relaxed": 0.95}, "barrier's_range_across_methods": {"eV": 0.18, "percent_of_their_mean": 18}, "zero-point_change_eV": -0.15, "rates": {"100 °C": {"prefactor_THz": 2000.0, "log10_of_the_rate_per_second": {"r²SCAN": 3.2, "HSE06": 2.5, "DD-PBE0": 2.1, "HISS": 0.8, "HSE06, relaxed": 2.5}, "range_in_decades": 2.4, "H's_rate_over_D's": 5.1}, "250 °C": {"prefactor_THz": 460.0, "log10_of_the_rate_per_second": {"r²SCAN": 6.0, "HSE06": 5.5, "DD-PBE0": 5.3, "HISS": 4.3, "HSE06, relaxed": 5.5}, "range_in_decades": 1.7, "H's_rate_over_D's": 2.9}, "400 °C": {"prefactor_THz": 230.0, "log10_of_the_rate_per_second": {"r²SCAN": 7.7, "HSE06": 7.3, "DD-PBE0": 7.1, "HISS": 6.3, "HSE06, relaxed": 7.3}, "range_in_decades": 1.3, "H's_rate_over_D's": 2.3}}}, {"hop": "the proton moves to another O", "saddles_on_the_way": 2, "H_moves_Å": [3.52], "film's_change": {"furthest_move": "O by 0.36 Å"}, "saddle": {"its_unstable_mode_moves_most": "H", "hydrogen": [{"nearest_O_Å": 1.155, "next_O_Å": 1.32, "between_those_O_Å": 2.45, "nearest_O's_metals": "Ga at 1.87 Å (4 O), Ga at 2.15 Å (5 O), In at 2.16 Å (5 O)", "Bader_charge_e": 0.6}], "atoms_within_3.5_Å_of_the_moving_H_xyz": "H 0.00 0.00 0.00; O -0.14 -1.11 0.28; O -0.04 1.32 0.01; Ga -0.97 0.09 1.86; O 0.89 0.18 2.19; Ga 0.96 1.55 -1.55; O -2.39 0.25 0.53; Ga -1.28 -1.99 -0.91; O 1.42 -0.14 -2.25; In 1.44 -1.89 1.52; Ga -2.13 1.77 -0.62; In 1.75 1.93 1.41; O 2.62 1.32 -0.52; O -1.82 -0.85 -2.25; O -0.99 1.85 -2.32; Ga 2.90 -0.75 -1.20", "imaginary_wavenumber_cm⁻¹": 658}, "end": {"hydrogen_is": "a hydroxyl", "hydrogen": [{"nearest_O_Å": 1.005, "next_O_Å": 1.62, "between_those_O_Å": 2.62, "nearest_O's_metals": "Ga at 1.91 Å (4 O), Ga at 2.12 Å (5 O), In at 2.23 Å (5 O)", "Bader_charge_e": 0.61}]}, "end_over_the_start_eV": {"r²SCAN": 0.47, "HSE06": 0.47, "DD-PBE0": 0.48, "HISS": 0.5, "HSE06, relaxed": 0.47}, "barrier_eV": {"r²SCAN": 0.91, "HSE06": 0.93, "DD-PBE0": 0.95, "HISS": 1.03, "HSE06, relaxed": 0.94}, "barrier's_range_across_methods": {"eV": 0.12, "percent_of_their_mean": 13}, "zero-point_change_eV": -0.12, "other_saddles_that_slow_it": [{"over_r²SCAN's_highest_eV": {"r²SCAN": -0.09, "HSE06": -0.12, "DD-PBE0": -0.14, "HISS": -0.22}, "imaginary_wavenumber_cm⁻¹": 151, "zero-point_change_eV": -0.01, "prefactor_THz": {"100 °C": 9.5, "250 °C": 11.0, "400 °C": 12.0}}], "rates": {"100 °C": {"prefactor_THz": 220.0, "log10_of_the_rate_per_second": {"r²SCAN": 1.7, "HSE06": 1.6, "DD-PBE0": 1.4, "HISS": 0.4, "HSE06, relaxed": 1.5}, "range_in_decades": 1.3, "H's_rate_over_D's": 2.0}, "250 °C": {"prefactor_THz": 83.0, "log10_of_the_rate_per_second": {"r²SCAN": 4.8, "HSE06": 4.8, "DD-PBE0": 4.6, "HISS": 4.0, "HSE06, relaxed": 4.7}, "range_in_decades": 0.9, "H's_rate_over_D's": 1.7}, "400 °C": {"prefactor_THz": 51.0, "log10_of_the_rate_per_second": {"r²SCAN": 6.6, "HSE06": 6.5, "DD-PBE0": 6.4, "HISS": 5.9, "HSE06, relaxed": 6.5}, "range_in_decades": 0.7, "H's_rate_over_D's": 1.5}}, "notes": ["Its rates, and H's over D's (in r²SCAN), count the other saddle given too, while the barrier and the prefactor beside them are those of r²SCAN's highest alone. A height over it is from single points at both saddles, as the search left them, with spin tested only at a narrow gap. Relaxed HSE06 takes HSE06's."]}], "notes": ["It also shifts to and from a neighbouring place, over less than 0.2 eV and with too low a barrier back to count as a hop."]}, {"charge": "−1", "start": {"hydrogen_is": "H on metal", "hydrogen": [{"nearest_O_Å": 2.398, "its_metals": "Ga at 1.65 Å (5 O), Ga at 1.87 Å (5 O)", "Bader_charge_e": -0.45}]}, "search": "22 relaxations at neighbouring places, 12 NEBs and 17 saddles", "ionising": "It can give electrons to the conduction band, as it becomes a hydroxyl. In r²SCAN the lowest such way found has its top 1.00 eV over the start. That is only an upper bound, and has no rate, since the band lies well over its true edge at this k-point. That way is lower than any hop that was found at this charge, so in r²SCAN it would probably ionise first.", "hops": [{"hop": "H moves among the metals", "saddles_on_the_way": 1, "H_moves_Å": [3.38], "film's_change": {"furthest_move": "O by 0.58 Å", "move_over_0.5_Å": "1 O", "bonds_broken": "1 Ga–O"}, "saddle": {"its_unstable_mode_moves_most": "H", "hydrogen": [{"nearest_O_Å": 2.316, "its_metals": "In at 1.96 Å (5 O), Ga at 2.14 Å (5 O)", "Bader_charge_e": -0.44}], "atoms_within_3.5_Å_of_the_moving_H_xyz": "H 0.00 0.00 0.00; In -0.69 1.35 -1.23; Ga -1.94 -0.19 0.89; O -1.96 -0.53 -1.11; O -1.41 1.87 0.71; O 0.59 -2.36 -1.10; O 2.73 -0.27 -0.26; O 1.25 2.33 -0.90; O -1.24 -0.29 2.67; O 1.09 1.21 2.47; Ga -1.20 -2.06 -1.86; Ga 2.25 -1.60 -1.49; Ga 0.55 -0.54 3.12; O 1.91 -1.53 2.31; Ga 2.91 1.48 -0.87; Ga -0.38 2.41 2.37", "imaginary_wavenumber_cm⁻¹": 415}, "end": {"hydrogen_is": "H on metal", "hydrogen": [{"nearest_O_Å": 2.422, "its_metals": "In at 1.84 Å (5 O)", "Bader_charge_e": -0.47}]}, "end_over_the_start_eV": {"r²SCAN": 0.17, "HSE06": 0.03, "DD-PBE0": -0.02, "HISS": -0.17, "HSE06, relaxed": 0.04}, "barrier_eV": {"r²SCAN": 1.18, "HSE06": 1.15, "DD-PBE0": 1.15, "HISS": 1.21, "HSE06, relaxed": 1.16}, "barrier's_range_across_methods": {"eV": 0.06, "percent_of_their_mean": 5}, "zero-point_change_eV": -0.06, "rates": {"100 °C": {"prefactor_THz": 39.0, "log10_of_the_rate_per_second": {"r²SCAN": -2.4, "HSE06": -1.9, "DD-PBE0": -2.0, "HISS": -2.8, "HSE06, relaxed": -2.1}, "range_in_decades": 0.8, "H's_rate_over_D's": 1.9}, "250 °C": {"prefactor_THz": 26.0, "log10_of_the_rate_per_second": {"r²SCAN": 2.0, "HSE06": 2.4, "DD-PBE0": 2.3, "HISS": 1.8, "HSE06, relaxed": 2.3}, "range_in_decades": 0.6, "H's_rate_over_D's": 1.6}, "400 °C": {"prefactor_THz": 22.0, "log10_of_the_rate_per_second": {"r²SCAN": 4.5, "HSE06": 4.7, "DD-PBE0": 4.7, "HISS": 4.3, "HSE06, relaxed": 4.7}, "range_in_decades": 0.5, "H's_rate_over_D's": 1.4}}}, {"hop": "H moves among the metals", "saddles_on_the_way": 1, "H_moves_Å": [3.47], "film's_change": {"furthest_move": "O by 0.65 Å", "move_over_0.5_Å": "1 O", "bonds_broken": "2 Ga–O"}, "saddle": {"its_unstable_mode_moves_most": "H", "hydrogen": [{"nearest_O_Å": 2.259, "its_metals": "Ga at 1.79 Å (4 O), Ga at 2.13 Å (5 O)", "Bader_charge_e": -0.48}], "atoms_within_3.5_Å_of_the_moving_H_xyz": "H 0.00 0.00 0.00; Ga 1.72 0.36 0.33; Ga -0.66 0.61 1.94; O 1.01 -0.33 1.99; O 1.49 1.00 -1.53; O -0.19 2.41 1.28; O -0.58 -1.22 -2.41; In 0.20 -2.29 1.60; Ga 1.04 -0.36 -2.71; O -1.63 -2.50 0.25; O -2.49 0.92 1.50; Ga -0.75 -2.71 -1.34; O 0.96 -2.95 -0.42; O 3.08 -0.85 -0.28; O -2.44 0.82 -1.93; O -1.38 -1.19 2.78; Ga -3.23 1.04 -0.23; O 2.66 1.80 1.20", "imaginary_wavenumber_cm⁻¹": 178}, "end": {"hydrogen_is": "H on metal", "hydrogen": [{"nearest_O_Å": 2.203, "its_metals": "Ga at 1.67 Å (4 O), Ga at 1.79 Å (5 O), Ga at 2.06 Å (4 O)", "Bader_charge_e": -0.51}]}, "end_over_the_start_eV": {"r²SCAN": 0.6, "HSE06": 0.51, "DD-PBE0": 0.5, "HISS": 0.47, "HSE06, relaxed": 0.52}, "barrier_eV": {"r²SCAN": 1.26, "HSE06": 1.27, "DD-PBE0": 1.29, "HISS": 1.39, "HSE06, relaxed": 1.28}, "barrier's_range_across_methods": {"eV": 0.12, "percent_of_their_mean": 9}, "zero-point_change_eV": -0.07, "rates": {"100 °C": {"prefactor_THz": 33.0, "log10_of_the_rate_per_second": {"r²SCAN": -3.6, "HSE06": -3.7, "DD-PBE0": -4.0, "HISS": -5.2, "HSE06, relaxed": -3.8}, "range_in_decades": 1.6, "H's_rate_over_D's": 1.6}, "250 °C": {"prefactor_THz": 22.0, "log10_of_the_rate_per_second": {"r²SCAN": 1.2, "HSE06": 1.1, "DD-PBE0": 0.9, "HISS": 0.0, "HSE06, relaxed": 1.0}, "range_in_decades": 1.2, "H's_rate_over_D's": 1.4}, "400 °C": {"prefactor_THz": 18.0, "log10_of_the_rate_per_second": {"r²SCAN": 3.8, "HSE06": 3.7, "DD-PBE0": 3.6, "HISS": 2.9, "HSE06, relaxed": 3.7}, "range_in_decades": 0.9, "H's_rate_over_D's": 1.3}}}]}], "note_on_the_runs": "A run of rough relaxations has up to four, with the time of all and the steps of the longest.", "run_times": ["rough r²SCAN relaxations of a search, in our DFT code, 11 runs (181 atoms): 103 to 436 s each on 8 vCPUs (AMD EPYC).", "rough r²SCAN bands, with their saddles and descents, in our DFT code, 50 runs (181 atoms): 148 to 2,594 s each on 8 vCPUs (AMD EPYC, Intel Xeon).", "rough r²SCAN relaxations of a search, in our DFT code, 5 runs (181 atoms): 300 to 1,363 s each on 4 vCPUs (AMD EPYC, Intel Xeon).", "r²SCAN saddle search and single point, in our DFT code, 6 runs (181 atoms): 254 to 627 s each on 8 vCPUs (AMD EPYC, Intel Xeon).", "single points in HSE06, DD-PBE0, HISS, with the search for lower states, in our DFT code, 10 runs (181 atoms): 43 to 66 s each on one H100.", "HSE06 saddle search and single point, in our DFT code, 5 runs (181 atoms): 29 to 45 s each on one H100.", "r²SCAN relaxation and single point, in our DFT code, 5 runs (181 atoms): 200 to 514 s each on 8 vCPUs (AMD EPYC, Intel Xeon).", "HSE06 relaxation and single point, in our DFT code, 5 runs (181 atoms): 24 to 41 s each on one H100.", "the whole cell's rough r²SCAN force constants, by finite differences, in our DFT code, 8 runs (181 atoms): 212 to 276 s each on one H100.", "single points in r²SCAN, HSE06, DD-PBE0, HISS, with the search for lower states, in our DFT code, 2 runs (181 atoms): 58 to 61 s each on one H100."]}